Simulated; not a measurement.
{"formula": "Co2Ni2Pt3", "space_group": "C2/m", "property": "relaxed structure and formation energy", "method": {"name": "r²SCAN", "program": "dft", "known_error": "On magnetic metals in our tests, it missed measured formation enthalpies by 0.08 eV per atom and volumes by 2% on average. Its competing phases and elements may have used any of our builds. Put on one zero, their energies agreed within 0.13 meV per atom in nine of ten, but about one magnetic run in fifty ended in another state."}, "notes": ["A learned potential took the relaxation's first steps, and DFT finished it. No distortion of lower symmetry was looked for, except any that an order of spins or orbitals brings, so the crystal may be unstable against one.", "The values with spin–orbit coupling rest on a further run, with no atom moved and the spins started along c. All the others leave it out.", "The hull is built from a list of measured and predicted phases of these elements, in the same method. Most of those were relaxed by a learned potential and then loosely by DFT, which in a few left the potential's cell as it was.", "In our tests the cohesive energies of 22 transition metals missed by 0.4 eV per atom on average, and a compound carries its elements' errors in proportion.", "The states at the Fermi level are averaged over about 0.1 eV.", "A label such as Pt1 counts that element's sites, in the structure's order.", "The formation energy is relative to ferromagnetic fcc Co (lower in r²SCAN than its usual form), ferromagnetic fcc Ni and fcc Pt.", "Our list of phases has no other structure of this formula, so none was compared.", "r²SCAN puts the magnetic metals Cr, Fe and Co too low in energy beside many of their compounds, so one that has been made can seem unstable, most of all where that element is among its competing phases. In our tests, the formation energies of CoSb, Co₂P, Zr₂Co, HfCo₂, FeGe, FeSi and Cr₃Si lay about 0.1 to 0.2 eV per atom above measured ones, but those of Pt's alloys with Cr or Fe (CrPt₃, FePt, FePt₃ and Fe₃Pt) lay about as far below.", "r²SCAN can give a metal moments that are too large, or that the real one lacks, and can choose the wrong order."], "values": {"formation_energy_eV_per_atom": -0.043, "energy_above_hull_meV_per_atom": 90, "cohesive_energy_eV_per_atom": 5.16, "band_gap_eV": 0.0, "states_at_fermi_level_per_eV_per_atom": 0.84, "unenhanced_sommerfeld_coefficient_mJ_per_K2_per_mol_of_atoms": 1.99, "density_g_per_cm3": 15.17, "volume_Å3_per_atom": 12.83, "magnetic_order": "ferromagnetic", "kind_of_order_is_decided_in_this_method": true, "net_moment_μB_per_formula_unit": 6.61, "formation_energy_with_spin_orbit_eV_per_atom": -0.036, "band_gap_with_spin_orbit_eV": 0.0, "states_at_fermi_level_with_spin_orbit_per_eV_per_atom": 0.89, "dimensions_of_bonding": 3, "is_polar": false, "nearest_neighbours_Å": {"Co–Co": 2.39, "Co–Ni": 2.4, "Co–Pt": 2.6, "Ni–Pt": 2.61}, "neighbours": {"Co": "5 Co (2 at 2.39, 1 at 2.74 and 2 at 2.75 Å), 4 Ni (2 at 2.40 and 2 at 2.44 Å) and 3 Pt (2 at 2.60 and 1 at 2.76 Å)", "Ni": "4 Co (2 at 2.40 and 2 at 2.44 Å), 5 Pt (4 at 2.61 and 1 at 2.69 Å) and 2 Ni at 2.75 Å", "Pt1": "4 Ni at 2.61 Å and 8 Pt (2 at 2.75, 4 at 2.79 and 2 at 2.81 Å) [cuboctahedron]", "Pt2": "3 Co (2 at 2.60 and 1 at 2.76 Å), 3 Ni (2 at 2.61 and 1 at 2.69 Å) and 7 Pt at 2.75 to 2.93 Å"}, "lowest_mixture_of_other_formulas": [{"formula": "Co2Ni3Pt5", "space_group": "C2/m", "share_of_atoms": 0.714, "formation_energy_eV_per_atom": -0.14, "structure_is_from": "Alexandria"}, {"formula": "Co2NiPt", "space_group": "Cmcm", "share_of_atoms": 0.286, "formation_energy_eV_per_atom": -0.117, "structure_is_from": "our own calculations"}], "energy_above_that_mixture_meV_per_atom": 90}, "structure": {"cell": {"a": 9.136, "b": 2.749, "c": 7.159, "beta": 92.36}, "sites": [["Co", "4i", 0.1459, 0, 0.4626], ["Ni", "4i", 0.4589, 0, 0.3034], ["Pt", "2a", 0, 0, 0], ["Pt", "4i", 0.2676, 0, 0.8214]], "relaxed_in": "r²SCAN", "before_relaxation": {"source": "a calculated one from the Alexandria database", "space_group": "C2/m", "cell": {"a": 9.11, "b": 2.742, "c": 7.37, "beta": 92.11}, "sites": [["Co", "4i", 0.14, 0, 0.4695], ["Ni", "4i", 0.4611, 0, 0.2951], ["Pt", "2a", 0, 0, 0], ["Pt", "4i", 0.2694, 0, 0.8169]]}}, "run_times": {"relaxation_and_ground_state": ["The learned potential PET-OMat, first guess at the structure, which DFT may not use (7 atoms): 8 s on 4 vCPUs (Intel Xeon).", "r²SCAN single point, 10 runs (7 atoms): from 11 s (400 k-points, light settings) to 53 s (400 k-points, spin-polarised, light settings) on 4 vCPUs (AMD EPYC), summing to 3.5 min.", "r²SCAN single point, 19 runs (spin-polarised): from 11 s (14 atoms, 216 k-points, light settings) to 88 s (28 atoms, 120 k-points, light settings) on 16 vCPUs, summing to 9.7 min.", "r²SCAN relaxation, 5 runs (spin-polarised): from 27 s (7 atoms, 432 k-points, 11 steps) to 80 s (14 atoms, 216 k-points, 6 steps) on 16 vCPUs, summing to 3.8 min.", "r²SCAN single point, 2 runs (14 atoms, spin-polarised, light settings): 78 s (240 k-points) and 4.3 min (200 k-points) on 16 vCPUs (AMD EPYC).", "r²SCAN single point with band energies, 2 runs (7 atoms, 1,080 k-points, bands at 307 k-points, spin-polarised): 25 to 29 s each on 16 vCPUs (AMD EPYC).", "r²SCAN single point with density of states (7 atoms, 192 k-points, 1,536-point k-mesh for the density of states, spin-polarised): 14 s on 16 vCPUs (AMD EPYC).", "r²SCAN+SOC single point with density of states (7 atoms, 192 k-points, 1,536-point k-mesh for the density of states): 41 s on 16 vCPUs (AMD EPYC).", "Together these used 5.8 vCPU-hours."]}}